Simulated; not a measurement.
{"formula": "K4BeP2", "space_group": "R-3m", "property": "point defect", "of": {"defect": "interstitial P"}, "method": {"name": "r²SCAN+rVV10 supercell at one k-point, searched from several starting structures in PBEsol, corrected for its size, and set against HSE06's band edges", "program": "VASP 6.6.1, with our DFT code for the band edges and the permittivity, and pydefect 0.10.1 for the correction", "known_error": "This sort of defect wasn't checked systematically, but donors' levels deeper than 0.1 eV were 0.4 eV from measured ones on average, and anion vacancies' 0.6 eV, and localised holes were up to 0.8 eV too deep; formation energies were 0.5 eV off for Schottky and Frenkel pairs, nearly all in halides, and a like calculation of neutral oxygen vacancies was 0.8 eV off."}, "notes": ["Charges from +1 to −3 were calculated, in a supercell of 56 atoms whose images lie 11.1 Å apart. There, at one mean-value k-point, away from Γ, VASP relaxed 20 defect structures with PBEsol, and then, with r²SCAN+rVV10, the best at each charge that the defect held. A relaxation stops, often at its first step in the second functional, once it is predicted to gain under 4 meV more in the first or 8 meV in the second, and that gain is counted. One that runs out of steps may have up to 50 meV left. The size correction (after Kumagai and Oba) uses a static permittivity of 6.4 to 10.0 by axis.", "Only its likeliest places were calculated, so a lower one may have been missed. Only the nearest neighbours are listed, so longer bonds may be left out.", "The remaining notes are on the crystal's structure and ground state.", "The gap in r²SCAN+rVV10 is typically 20 to 30% too narrow, by our tests."], "caution": "Some of these results are doubtful; see the notes after them.", "values": {"host_band_gap_eV": 1.89, "stable_charges": [0], "further_charges_may_be_stable": true, "transition_levels": [], "formation_energy_with_fermi_level_at_valence_band_top_eV": {"0": 0.79, "-1": 2.75}, "formation_energy_with_fermi_level_in_mid_gap_eV": 0.79, "growth_for_these_energies": {"favours_the_defect": "most", "chemical_potentials_from_elements_at_0_K_eV": {"P": -0.81}, "in_equilibrium_with": ["solid KBeP from OQMD", "solid K₅P₄ (structure by analogy)"]}, "opposite_growth": {"chemical_potentials_from_elements_at_0_K_eV": {"P": -1.8}, "in_equilibrium_with": ["elemental Be", "elemental K"], "adds_to_formation_energy_eV": 0.99}, "unpaired_electrons": {"0": 1}}, "structure": {"cell": {"a": 5.529, "c": 25.056}, "sites": [["K", "6c", 0, 0, 0.2085], ["K", "6c", 0, 0, 0.3761], ["Be", "3a", 0, 0, 0], ["P", "6c", 0, 0, 0.0791]], "relaxed_in": "r²SCAN+rVV10", "starting_structure": "a measured one from the Crystallography Open Database"}, "ground_state": {"method": "r²SCAN+rVV10", "program": "our DFT code", "energy_above_hull_meV_per_atom": 0, "magnetic_order": "none"}, "notes_on_the_results": {"notes": ["Aligned by the mean electrostatic potential, HSE06's valence-band top lies 0.25 eV below r²SCAN+rVV10's, and its conduction-band bottom 0.12 eV above r²SCAN+rVV10's, whose gap is 1.51 eV with the supercell's settings. Unless it is said below, a deep level stays put while those edges move, so its depth changes by that edge's shift.", "The defect is neutral at every Fermi level, with no level in the gap. It isn't known whether the defect can turn positive, since no starting structure put a second hole into the first one's distortion. No negative state was found to be stable in the gap (though the crossing (0/−1) lies only 0.07 eV inside the conduction band).", "At a charge of −1, it has 1 Be at 2.11 Å, 1 P at 2.25 Å and 1 K at 3.01 Å, and one P atom has moved 1.1 Å away from it. At a charge of 0 the defect has the localised hole. 30% of its orbital is on one P, with 30% on another P and 12% in all on two K, up to 4.8 Å away. The first P's bond to Be, of 2.11 Å, lengthens by 0.01 Å, and its 6 bonds to K, of 3.00 to 3.40 Å, lengthen by between 0.02 and 0.14 Å.", "From its element at 0 K, whatever else that would form, it costs 0.80 eV less.", "These further numbers aren't settled. A state at a charge of +1 isn't counted, since this method can't put a further, loosely held hole on the same footing as the trapped first one. If it is counted, then by r²SCAN+rVV10's own states, at +1, 0, −1, −2 and −3, without the trapped one, (+1/0) lies 0.22 eV above the valence-band top.", "Whether the perfect crystal traps a hole as deeply isn't known.", "With the Fermi level at the valence-band top, the formation energy is 5.73 eV at a charge of −2 and 8.54 eV at −3. By these runs those charges are never stable, and in a larger cell the defect may not keep them."]}, "run_times": {"this_property": ["Our DFT code, r²SCAN single point, 2 runs (7 atoms): 3 s (49 k-points) and 6 s (196 k-points) on 4 vCPUs (AMD EPYC).", "Our DFT code, r²SCAN single point with band energies, 2 runs (7 atoms, 49 k-points): 3 s (bands at 9 k-points) and 7 s (bands at 36 k-points) on 4 vCPUs (AMD EPYC).", "Our DFT code, HSE06 single point with band energies (7 atoms, 49 k-points, bands at 1 k-point): 20 s on 16 vCPUs (Intel Xeon).", "Our DFT code, r²SCAN single point with band energies (7 atoms, 108 k-points, bands at 4 k-points): 5 s on 4 vCPUs (Intel Xeon).", "Our DFT code, r²SCAN DFPT Γ-point phonons, permittivity and Born charges with their ground state (7 atoms, 108 k-points, further k-points of its own for the field's response): 24 s on 16 vCPUs (Intel Xeon).", "pydefect, finite-size charge corrections, 27 runs: 2 to 3 s each on 4 vCPUs (AMD EPYC), summing to 63 s.", "Its runs, timed or not, include those on the perfect crystal, and any on an element, but not those behind its hull of competing phases."]}}